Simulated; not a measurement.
{"formula": "Cu3Al2", "space_group": "R-3m", "property": "optical response and colour of a metal", "method": {"name": "r²SCAN", "program": "dft", "known_error": "In our tests on 21 metals, its reflectance near 633 nm missed the measured one by 4 percentage points in the median, but by 19 to 28 in copper, TiN and AuAl₂, and in an earlier test by 38 in VN."}, "notes": ["The spectrum is that of independent particles, without local fields or spin–orbit coupling. The free electrons' damping isn't calculated, but taken as 0.1 eV. The transitions between bands are smeared by 0.1 eV, and their lifetimes, which would smooth peaks and dips, are left out.", "A reflectance is a flat surface's at normal incidence, and the colour is that of its mirror reflection in daylight. They and ε are means over polarisations. The film is free-standing and has that mean ε, and the sunlight is AM1.5G. The sphere is far smaller than the wavelength, and a value for a range is a mean over photon energy.", "r²SCAN puts the filled d bands of Cu too high, so any transitions from them begin too low, in a true metal by some tenths of an eV.", "The lowest plasmon is taken as the first energy at which ε₁ rises through zero with an ε₂ under 2, or under 5 if that zero is sharp. The strongest peak of energy loss can lie far higher. Over 8 eV ε₁ often grazes zero, so the plasmon can be many eV wide, and another zero could have counted. Its energy hasn't been tested against measurement."], "values": {"unscreened_plasma_energy_of_free_electrons_eV": 7.48, "least_unscreened_plasma_energy_over_polarisations_eV": 7.01, "polarisation_of_plasmon_and_onset": "none, as they are those of the mean ε", "lowest_plasmon_eV": 15.69, "interband_onset_eV": null, "reflectance_percent": {"450 nm": 65, "550 nm": 63, "633 nm": 62, "650 nm": 61}, "permittivity_at_633_nm": {"ε1": -1.7, "ε2": 32}, "interband_ε2": {"0.5 eV": 16, "0.75 eV": 5.4, "1 eV": 3.8, "1.25 eV": 4.7, "1.5 eV": 17, "2 eV": 31, "3 eV": 16, "5 eV": 7.0}, "plasmonic_quality_−ε1/ε2_at_633_nm": 0.05, "colour_CIELAB": {"L*": 83, "a*": 0, "b*": -1, "C*": 1}, "sunlight_absorbed_by_an_opaque_piece_percent": 33, "daylight_through_a_10_nm_film_percent": 15, "width_of_hyperbolic_range_eV": 0.0, "absorption_of_a_small_sphere_in_water_um2_per_um3": {"400 to 700 nm": 11, "700 to 1350 nm": 6.1}, "mean_interband_ε2_from_800_to_2500_nm": 7.3}, "structure": {"cell": {"a": 4.124, "c": 12.819}, "sites": [["Cu", "3a", 0, 0, 0], ["Cu", "6c", 0, 0, 0.1977], ["Al", "6c", 0, 0, 0.3968]], "relaxed_in": "r²SCAN", "starting_structure": "a calculated one from the Open Quantum Materials Database"}, "ground_state": {"method": "r²SCAN", "program": "dft", "energy_above_hull_meV_per_atom": 39, "magnetic_order": "none"}, "notes_on_the_results": {"notes": ["The free electrons' plasma energy is 7.48 eV (7.7 across c and 7.0 along c). The mean ε₁ first rises through zero at 1.35 eV, but with an ε₂ of 9.8 that is too damped to count as a plasmon. The lowest zero that is sharp, or has little loss, is the plasmon at 15.69 eV.", "Up to 8 eV, the mean ε₂ of the transitions between bands has a local peak of 31 at 1.9 eV. It is already over 1 at 0.3 eV, the lowest energy that is looked at, so no onset is given. A clear window, in which it stays under 1 just above the plasmon, is looked for only where the plasmon lies under 5 eV.", "Between 0.5 and 5 eV, a small sphere of it in water absorbs with its most prominent peak at 1.30 eV, where its cross-section for each volume is 17 μm² per μm³ and ε is −3.0 + 7.1i for the polarisation that absorbs most. By 5 eV that cross-section has risen further, to 75. The sphere's plasmon needs ε₁ near −3.5 and a small ε₂.", "The remaining notes are on the crystal's structure and ground state.", "The crystal's relaxation began in space group C2/m with 5 atoms in the primitive cell, and ended within 0.03 Å of the higher symmetry of space group R-3m."]}, "run_times": {"this_property": ["r²SCAN single point with independent-particle optics (5 atoms, 972 k-points, 53 bands, k·p interpolation between the k-points): 90 s on 4 vCPUs (AMD EPYC)."]}}